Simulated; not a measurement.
{"formula": "Ir2AuZn3", "space_group": "Cmmm", "property": "relaxed structure and formation energy", "method": {"name": "r²SCAN", "program": "our DFT code", "known_error": "On alloys and other crystals with few anions or none in our tests, it missed measured formation enthalpies by 0.05 eV per atom and volumes by 1.5% on average. Its competing phases and elements may have used any of our builds. Put on one zero, their energies agreed within 0.13 meV per atom in nine of ten, but about one magnetic run in fifty ended in another state."}, "notes": ["A learned potential took the relaxation's first steps, and DFT finished it. No distortion of lower symmetry was looked for, except any that an order of spins or orbitals brings, so the crystal may be unstable against one.", "The values with spin–orbit coupling rest on a further run, with no atom moved. All the others leave it out. In our tests on six compounds, our DFT code and VASP differed by 0.01 eV per atom on average in the coupling's effect on the formation energy.", "The hull is built from a list of measured and predicted phases of these elements, in the same method. Most of those were relaxed by a learned potential and then loosely by DFT, which in a few left the potential's cell as it was.", "In our tests the cohesive energies of 22 transition metals missed by 0.4 eV per atom on average, and a compound carries its elements' errors in proportion.", "The states at the Fermi level are averaged over about 0.1 eV.", "A label such as Zn1 counts that element's sites, in the structure's order.", "The formation energy is relative to fcc Ir, fcc Au and hcp Zn.", "Our list of phases has no other structure of this formula, so none was compared."], "structure": {"cell": {"a": 4.218, "b": 12.714, "c": 3.15}, "sites": [["Ir", "4i", 0, 0.3382, 0], ["Au", "2a", 0, 0, 0], ["Zn", "2c", 0.5, 0, 0.5], ["Zn", "4j", 0, 0.1751, 0.5]], "relaxed_in": "r²SCAN", "before_relaxation": {"source": "a calculated one from the Alexandria database", "space_group": "Cmmm", "cell": {"a": 4.269, "b": 12.87, "c": 3.186}, "sites": [["Ir", "4i", 0, 0.3383, 0], ["Au", "2a", 0, 0, 0], ["Zn", "2c", 0.5, 0, 0.5], ["Zn", "4j", 0, 0.1753, 0.5]]}}, "values": {"formation_energy_eV_per_atom": -0.245, "energy_above_hull_meV_per_atom": 0, "cohesive_energy_eV_per_atom": 3.93, "band_gap_eV": 0.0, "states_at_fermi_level_per_eV_per_atom": 0.18, "unenhanced_sommerfeld_coefficient_mJ_per_K2_per_mol_of_atoms": 0.43, "density_g_per_cm3": 15.29, "volume_Å3_per_atom": 14.07, "magnetic_order": "none", "formation_energy_with_spin_orbit_eV_per_atom": -0.234, "band_gap_with_spin_orbit_eV": 0.0, "states_at_fermi_level_with_spin_orbit_per_eV_per_atom": 0.19, "dimensions_of_bonding": 3, "is_polar": false, "nearest_neighbours_Å": {"Ir–Zn": 2.59, "Au–Zn": 2.63}, "neighbours": {"Ir": "8 Zn (2 at 2.59, 2 at 2.60 and 4 at 2.64 Å), 2 Au at 2.95 Å and 4 Ir (2 at 3.08 and 2 at 3.15 Å)", "Au": "8 Zn (4 at 2.63 and 4 at 2.73 Å), 4 Ir at 2.95 Å and 2 Au at 3.15 Å", "Zn1": "4 Ir at 2.59 Å, 4 Au at 2.63 Å and 6 Zn (4 at 3.07 and 2 at 3.15 Å)", "Zn2": "6 Ir (2 at 2.60 and 4 at 2.64 Å), 2 Au at 2.73 Å and 6 Zn (2 at 2.84, 2 at 3.07 and 2 at 3.15 Å)"}, "lowest_mixture_of_other_formulas": [{"formula": "Ir2AuZn4", "space_group": "Cmmm", "share_of_atoms": 0.467, "formation_energy_eV_per_atom": -0.275, "structure_is_by_analogy": true}, {"formula": "IrZn", "space_group": "C2/m", "share_of_atoms": 0.4, "formation_energy_eV_per_atom": -0.24, "structure_is_from": "OQMD"}, {"formula": "Au3Zn", "space_group": "Cmce", "share_of_atoms": 0.133, "formation_energy_eV_per_atom": -0.149, "structure_is_from": "the Materials Project"}], "energy_above_that_mixture_meV_per_atom": 0}, "notes_on_the_results": {"notes": ["No lower state came from starting with parallel spins."]}, "run_times": {"relaxation_and_ground_state": ["The learned potential PET-MAD, first guess at the structure, which DFT may not use (6 atoms): 12 s on 4 vCPUs (AMD EPYC).", "Our DFT code, r²SCAN single point, 5 runs (6 atoms): from 8 s (384 k-points, light settings) to 16 s (1,080 k-points) on 4 vCPUs (AMD EPYC), summing to 57 s.", "Our DFT code, r²SCAN relaxation (6 atoms, 432 k-points, 5 steps): 18 s on 4 vCPUs (AMD EPYC).", "Our DFT code, r²SCAN single point with band energies (6 atoms, 576 k-points, bands at 415 k-points): 9 s on 16 vCPUs (AMD EPYC).", "Our DFT code, r²SCAN single point with density of states (6 atoms, 256 k-points, 2,048-point k-mesh for the density of states): 18 s on 4 vCPUs (AMD EPYC).", "Our DFT code, r²SCAN+SOC single point with density of states (6 atoms, 256 k-points, 2,048-point k-mesh for the density of states): 19 s on 16 vCPUs (AMD EPYC).", "Together these used 14 vCPU-minutes."]}}